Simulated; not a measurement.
{"formula": "LaCoN3", "space_group": "P-1", "property": "a calculation that gave no result", "of": {"calculation": "the phonons' Boltzmann equation", "settings": {"functional": "r2SCAN", "temperature": 300, "grain": 100}}, "method": {"name": "the phonons' Boltzmann equation, for the crystal as relaxed in r²SCAN", "program": "dft"}, "notes": ["The remaining notes are on the crystal's structure and ground state.", "r²SCAN can choose the wrong magnetic order, or give one to a crystal that really has none.", "r²SCAN puts the magnetic metals Cr, Fe and Co too low in energy beside many of their compounds, so this crystal's energy above the hull may be too high."], "caution": "The crystal's structure or ground state is in some doubt; see the notes after the results.", "structure": {"cell": {"a": 4.215, "b": 5.41, "c": 7.011, "alpha": 85.77, "beta": 89.04, "gamma": 75.26}, "sites": [["La", "2i", 0.2048, 0.0866, 0.208], ["Co", "2i", 0.3887, 0.4502, 0.8678], ["N", "2i", 0.1789, 0.2005, 0.5727], ["N", "2i", 0.2523, 0.3267, 0.6866], ["N", "2i", 0.3356, 0.7741, 0.9533]], "relaxed_in": "r²SCAN", "starting_structure": "a calculated one from the Alexandria database"}, "ground_state": {"method": "r²SCAN", "program": "dft", "energy_above_hull_meV_per_atom": 36, "magnetic_order": "antiferromagnetic"}, "notes_on_the_results": {"notes": ["The conductivity isn't settled, since in 2 of the first 2 pairs of displaced supercells the electrons settled with other magnetic moments than the crystal's at rest.", "The remaining notes are on the crystal's structure and ground state.", "Where a spin is spread over several atoms, as here, the gap in r²SCAN was typically about half of HSE06's in our tests."]}, "run_times": {"this_calculation": ["Drawing of randomly displaced supercells: 2 s on 4 vCPUs (AMD EPYC).", "r²SCAN single point, 4 runs (2×2×2 k-mesh, spin-polarised): from 46 s (60 atoms) to 3.0 min (100 atoms) on 16 vCPUs (AMD EPYC), summing to 8.2 min.", "Together these used 2.2 vCPU-hours."]}}